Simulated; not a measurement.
{"material": "P4₂/mnm MgF₂(101) on Fm-3m Pd(111)", "what": "A dielectric film's permittivity, and the inverse capacitance of its ideal interface, calculated in r²SCAN+rVV10", "check_against_measurements": "The interface capacitance from this method failed its check against measurements, so it is only an ideal, abrupt interface's and shouldn't be taken for a real device's. On six measured capacitors it did worse than guessing, being about 60 m²/F too low for two of amorphous Al₂O₃, for which sapphire stood in, and from 7 too low to 9 too high for the others. The permittivities were far better than guessing, but also missed the bars that were set beforehand: the static one through a few crystals with soft modes, and the electronic one narrowly.", "cell": {"method": "Both lattices are from r²SCAN+rVV10 in VASP, and the electrode is strained to fit the film. This is the pair's smallest fit, whose faces needn't be those that would grow. The learned potential PET-MAD, with D3's dispersion, relaxed 32 placings and chose the endings and how the two lie. r²SCAN+rVV10 in our DFT code then relaxed the stack to 0.01 eV/Å, within any symmetry that it nearly had, and with the electrode's last 3 Å held where that potential left it. The DFT runs have no spin. It wasn't searched for unstable modes, and nothing tests whether the two would react.", "film": {"bulk_lattice_lengths_A": [4.586, 4.586, 3.027], "atoms": 54, "thickness_between_outer_atoms_A": 21.7, "plane_at_the_interface_before_relaxing": "2 F"}, "electrode": {"bulk_lattice_lengths_A": [3.897, 3.897, 3.897], "atoms": 20, "thickness_between_outer_atoms_A": 9.2, "plane_at_the_interface_before_relaxing": "4 Pd", "strain_in_the_plane": "−0.3% and −3.9%"}, "shortest_distance_across": "2.37 Å, from the electrode's Pd to the film's F"}, "definitions": "The permittivity is along the film's normal. For a film of thickness t, 1/C per area is t/(ε ε₀) plus this one interface's inverse capacitance, and a capacitor's other interface adds its own. t counts from where the film would begin if all its atoms had the density of its middle, and each Å by which that plane is moved into the film adds 11.29/ε m²/F. A negative value only means that the film acts thinner than t. The added oxide thickness is the same quantity in Å of SiO₂. The electrode's imperfect screening is included. A small part of that, the Fermi level's rise within its bands, was worked out from its levels outside the program. Here t counts from 1.70 Å above the electrode's highest atom. Our DFT code's own output counts t from the input's dielectric_boundary, midway between the two sides, and lacks that small part, so it prints another value.", "with_relaxed_ions": {"method": "r²SCAN+rVV10, on 6×5 k-points with 0.15 eV of Gaussian smearing. A charged sheet over the film draws in 3×10¹² electrons per cm², and the values come from a straight line through the potential's change in the film. The ions relax in its field, at 0 K, with the film free along its normal and in shear but clamped in its plane. Constant forces cancel those that the first relaxation left.", "program": "Our DFT code (PAW, 500 eV)", "known_error": "The permittivity was a median of 4% from measurements at room temperature, on 39 crystals, but four of the five measured above 30 came out 18 to 110% too high. The inverse capacitance failed its check, and in trials on about 40 stacks a thicker film, a tighter relaxation or an electrode's finer k-mesh moved it by up to 0.8 m²/F, but for one that then fell into another structure.", "errors_from_the_lines_bend_and_any_leak_alone": {"permittivity": 0.01, "inverse_capacitance_m2_per_F": 0.06}, "static_permittivity": 4.81, "inverse_interface_capacitance_m2_per_F": -1.7, "added_oxide_thickness_A": -0.6}, "with_frozen_ions": {"method": "r²SCAN+rVV10, on 6×5 k-points with 0.15 eV of Gaussian smearing. A charged sheet over the film draws in 3×10¹² electrons per cm², and the values come from a straight line through the potential's change in the film. The ions are frozen.", "program": "Our DFT code (PAW, 500 eV)", "known_error": "The permittivity was 5% too high on average, against 36 measured crystals. This inverse capacitance wasn't compared with measurements. A k-mesh twice as fine moved it by up to 0.3 m²/F on ten electrodes. VASP repeated it within 0.5 on five of the six stacks that had a value in both codes.", "errors_from_the_lines_bend_and_any_leak_alone": {"permittivity": 0.0004, "inverse_capacitance_m2_per_F": 0.01}, "electronic_permittivity": 1.98, "inverse_interface_capacitance_m2_per_F": 1.5, "added_oxide_thickness_A": 0.5}, "bulk_crystal": {"method": "The dielectric response of the film's bulk crystal in r²SCAN+rVV10, along the film's normal, at 0 K and in a fixed cell", "program": "our DFT code", "known_error": "Against measurements, the electronic value was 5% too high on average (41 crystals). The static one was a median of 5% off (43), but up to 60% too high where a mode is soft, and over three times too high in rutile.", "pressure_at_this_lattice_GPa": 1.2, "static_permittivity": 4.72, "electronic_permittivity": 1.98}, "structure": {"about": "As relaxed above. The first 54 atoms are the film's.", "cell_in_the_plane_A": [[4.586, 0.0], [0.0, 5.495]], "symbols": "F F Mg Mg F F F F Mg Mg F F F F Mg Mg F F F F Mg Mg F F F F Mg Mg F F F F Mg Mg F F F F Mg Mg F F F F Mg Mg F F F F Mg Mg F F Pd Pd Pd Pd Pd Pd Pd Pd Pd Pd Pd Pd Pd Pd Pd Pd Pd Pd Pd Pd", "positions_A": "1.40 1.13 39.24; 0.91 3.88 39.24; 0.14 2.33 38.47; 2.17 5.08 38.47; 3.20 3.44 37.80; 3.71 0.69 37.80; 1.41 4.96 36.67; 0.90 2.21 36.67; 4.57 0.60 35.97; 2.33 3.35 35.97; 3.19 1.75 35.21; 3.71 4.49 35.21; 1.42 3.29 34.19; 0.89 0.55 34.19; 0.02 4.43 33.42; 2.30 1.69 33.42; 3.20 0.09 32.66; 3.70 2.83 32.66; 1.41 1.61 31.65; 0.91 4.36 31.65; 0.01 2.77 30.88; 2.30 0.02 30.88; 3.20 3.92 30.11; 3.70 1.17 30.11; 1.40 -0.05 29.11; 0.91 2.69 29.11; 0.01 1.10 28.34; 2.30 3.85 28.34; 3.20 2.25 27.57; 3.70 5.00 27.57; 1.40 3.77 26.56; 0.91 1.03 26.56; 0.01 4.93 25.80; 2.30 2.18 25.80; 3.20 0.58 25.03; 3.70 3.33 25.03; 1.41 2.11 24.02; 0.90 4.86 24.02; 0.01 3.26 23.25; 2.31 0.51 23.25; 3.18 4.40 22.50; 3.72 1.65 22.50; 1.42 0.45 21.47; 0.89 3.20 21.47; 0.01 1.59 20.71; 2.30 4.34 20.71; 3.16 2.71 19.99; 3.73 -0.04 19.99; 1.43 4.27 18.89; 0.88 1.52 18.89; 4.55 5.38 18.19; 2.34 2.63 18.20; 3.19 1.05 17.52; 3.70 3.80 17.52; 0.66 3.86 6.00; 1.35 2.49 8.30; 4.33 5.24 10.59; 0.44 3.87 12.88; 3.42 3.88 15.16; 0.66 1.12 6.00; 1.35 5.24 8.30; 4.33 2.49 10.59; 0.44 1.12 12.89; 3.41 1.13 15.17; 2.95 5.24 6.00; 3.64 3.86 8.30; 2.04 1.12 10.60; 2.73 5.24 12.88; 1.12 5.26 15.20; 2.95 2.49 6.00; 3.64 1.12 8.30; 2.04 3.87 10.59; 2.73 2.50 12.88; 1.12 2.51 15.20"}, "run_times": ["structure search with the learned potential PET-MAD and D3 (74 atoms): 112 s on 16 vCPUs (Intel Xeon).", "r²SCAN+rVV10 relaxation of the stack in our DFT code (74 atoms): 164 s on 16 vCPUs (AMD EPYC).", "r²SCAN+rVV10 gating of the stack with frozen ions in our DFT code (74 atoms): 333 s on 16 vCPUs (AMD EPYC).", "r²SCAN+rVV10 gating of the stack with relaxed ions in our DFT code (74 atoms): 773 s on 32 vCPUs (AMD EPYC).", "r²SCAN+rVV10 dielectric response of the bulk crystal in our DFT code (6 atoms): 23 s on 16 vCPUs (AMD EPYC)."]}